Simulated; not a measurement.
{"formula": "ZrSiO4", "space_group": "I4_1/amd", "property": "point defect", "of": {"defect": "Cl on O's site"}, "method": {"name": "HSE06 supercell at one k-point, with the atoms relaxed from where r²SCAN left them after a search in PBEsol, and corrected for its size, with r²SCAN's changes of energy in a larger supercell of 252 atoms", "program": "VASP 6.6.1, with our DFT code for the band gap and the permittivities, and pydefect 0.10.1 for the correction", "known_error": "Twenty donors' levels were 0.13 eV from measured ones on average, but the eight deeper than 0.1 eV were 0.3 off and the worst 1.2; those tests had no larger supercell and no relaxation in the hybrid."}, "notes": ["Charges from +1 to −1 were calculated, in a supercell of 96 atoms whose images lie 11.1 Å apart. There, at one mean-value k-point, away from Γ, VASP relaxed nine defect structures with PBEsol, and then, with r²SCAN, the best at each charge that the defect held. A relaxation stops, often at its first step in the second functional, once it is predicted to gain under 4 meV more in the first or 8 meV in the second, and that gain is counted. One that runs out of steps may have up to 50 meV left. The size correction (after Kumagai and Oba) uses a static permittivity of 11.9 to 12.6 by axis.", "Only the nearest neighbours are listed, so longer bonds may be left out.", "The remaining notes are on the crystal's structure and ground state.", "The gap in r²SCAN is typically 20 to 30% too narrow, by our tests."], "caution": "Some of these results are doubtful; see the notes after them.", "values": {"host_band_gap_eV": 6.45, "stable_charges": [1, -1], "transition_levels": [{"charges": "+1/-1", "above_valence_band_eV": 5.03, "below_conduction_band_eV": 1.42}]}, "structure": {"origin_choice": 2, "cell": {"a": 6.624, "c": 5.989}, "sites": [["Zr", "4a", 0, 0.75, 0.125], ["Si", "4b", 0, 0.25, 0.375], ["O", "16h", 0, 0.066, 0.1959]], "relaxed_in": "r²SCAN", "starting_structure": "a measured one from the Crystallography Open Database"}, "ground_state": {"method": "r²SCAN", "program": "our DFT code", "energy_above_hull_meV_per_atom": 0, "magnetic_order": "none"}, "notes_on_the_results": {"notes": ["VASP then relaxed the perfect cell and four of the defect's structures in HSE06, on the same lattice. The perfect cell's atoms moved by up to 0.01 Å, which gained 0.01 eV, and the defect's structures were given the same moves beforehand. The valence-band top is the perfect cell's highest level, moved by r²SCAN's step from its k-point to the true top, and the gap of 6.4 eV is HSE06's by our DFT code.", "With r²SCAN, VASP also relaxed the states that are stable or nearly so in a larger supercell, of 252 atoms whose images lie 14.5 Å apart, and corrected them likewise. That changed their energies by −0.08 eV at +1, −0.10 eV at 0 and −0.08 eV at −1. HSE06 wasn't run in that cell, and its energies at those charges are given the same changes.", "As the Fermi level rises through the gap, the defect's charge goes from +1 to −1. (+1/−1) lies 5.03 eV above the valence-band top and 1.42 eV below the conduction-band bottom. It takes more than one electron at once (negative U), and there the charge 0 lies 0.36 eV higher.", "Counting from the valence-band top, the study from r²SCAN's energies, in the same gap, has (+1/−1) at 5.00 eV.", "At a charge of +1, it has 1 Si at 2.04 Å and 2 Zr at 2.43 to 2.57 Å, where O had 1 Si at 1.62 Å and 2 Zr at 2.14 to 2.27 Å. At a charge of −1, it has 2 Zr at 2.38 to 2.53 Å, 6 O at 2.55 to 2.84 Å and 1 Si at 2.63 Å, where O had 1 Si at 1.62 Å, 2 Zr at 2.14 to 2.27 Å and 6 O at 2.43 to 2.85 Å, and one Si atom has moved 1.1 Å away from the defect's site.", "The defect's own relaxation in HSE06 gained 0.01 eV at +1, 0.01 eV at 0 and 0.01 eV at −1.", "The following capture's numbers are only for information, and aren't settled, since one of its two states isn't counted as stable. At a charge of −1 the defect can capture a hole from the valence-band top, which frees 4.66 eV. The atoms then move, by 2.0 amu^½ Å in mass-weighted distance, and give 1.64 eV to phonons, so the emission peaks at 3.03 eV. Of that relaxation, 0.28 eV is the correction for the cell's size, mostly for the ions' polarisation beyond it. The motion and its forces are only those within the cell. By the forces that set off that motion, the phonons' mean energy is 84 meV, and so the Huang–Rhys factor is 19. That makes the band 0.87 eV wide at half its height in the cold, and 0.91 eV at 300 K. The two states' parabolas cross 1.4 eV up, which is the classical barrier to capture without light. Any error in HSE06's gap passes into these energies. This capture is at the level (0/−1), 4.66 eV above the valence-band top and 1.78 eV below the conduction-band bottom. That isn't among the levels above, since the state at a charge of 0 misses being stable by 0.36 eV where it comes nearest. In that state, with one unpaired electron and 37% of the atoms' spin on one Si, it has 2 Zr at 2.41 to 2.54 Å, 1 Si at 2.44 Å and 6 O at 2.55 to 2.84 Å, where O had 1 Si at 1.62 Å, 2 Zr at 2.14 to 2.27 Å and 6 O at 2.43 to 2.85 Å, and one Si atom has moved 1.0 Å away from the defect's site.", "HSE06 often makes so wide a gap too narrow, by a few tenths of an eV or, in the widest, by over 2 eV, so levels may lie further from one edge or both than is given, and one just inside the true gap may be missed."]}, "run_times": {"this_property": ["Our DFT code, r²SCAN single point (12 atoms, 4×4×4 k-mesh): 5 s on 4 vCPUs (AMD EPYC).", "Our DFT code, HSE06 single point with band energies (12 atoms, 45 k-points, bands at 5 k-points): 21 s on 16 vCPUs (AMD EPYC).", "Our DFT code, r²SCAN single point with band energies (12 atoms, 192 k-points, bands at 4 k-points): 8 s on 4 vCPUs (AMD EPYC).", "Our DFT code, r²SCAN DFPT Γ-point phonons, permittivity and Born charges with their ground state (12 atoms, 4×4×4 k-mesh, further k-points of its own for the field's response): 8 s on 16 vCPUs (AMD EPYC).", "pydefect, finite-size charge corrections, 16 runs: 2 to 3 s each on 4 vCPUs, summing to 34 s.", "Its runs, timed or not, include those on the perfect crystal, and the semilocal search for the defect's structures."]}}